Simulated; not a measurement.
{"formula": "Cu4AuBi", "space_group": "F-43m", "property": "optical response and colour of a metal", "method": {"name": "r²SCAN", "program": "dft", "known_error": "In our tests on 21 metals, its reflectance near 633 nm missed the measured one by 4 percentage points in the median, but by 19 to 28 in copper, TiN and AuAl₂, and in an earlier test by 38 in VN."}, "notes": ["The spectrum is that of independent particles, without local fields or spin–orbit coupling. The free electrons' damping isn't calculated, but taken as 0.1 eV. The transitions between bands are smeared by 0.1 eV, and their lifetimes, which would smooth peaks and dips, are left out.", "A reflectance is a flat surface's at normal incidence, and the colour is that of its mirror reflection in daylight. They and ε are means over polarisations. The film is free-standing and has that mean ε, and the sunlight is AM1.5G. The sphere is far smaller than the wavelength, and a value for a range is a mean over photon energy.", "r²SCAN puts the filled d bands of Cu too high, so any transitions from them begin too low, in a true metal by some tenths of an eV.", "The lowest plasmon is taken as the first energy at which ε₁ rises through zero with an ε₂ under 2, or under 5 if that zero is sharp. The strongest peak of energy loss can lie far higher. Over 8 eV ε₁ often grazes zero, so the plasmon can be many eV wide, and another zero could have counted. Its energy hasn't been tested against measurement."], "structure": {"cell": {"a": 7.114}, "sites": [["Cu", "16e", 0.6258, 0.6258, 0.6258], ["Au", "4a", 0, 0, 0], ["Bi", "4c", 0.25, 0.25, 0.25]], "relaxed_in": "r²SCAN", "starting_structure": "a calculated one from the Alexandria database"}, "values": {"unscreened_plasma_energy_of_free_electrons_eV": 5.75, "lowest_plasmon_eV": 14.8, "interband_onset_eV": null, "reflectance_percent": {"450 nm": 58, "550 nm": 63, "633 nm": 66, "650 nm": 66}, "permittivity_at_633_nm": {"ε1": -11, "ε2": 18}, "interband_ε2": {"0.5 eV": 77, "0.75 eV": 101, "1 eV": 88, "1.25 eV": 32, "1.5 eV": 17, "2 eV": 17, "3 eV": 13, "5 eV": 6.1}, "plasmonic_quality_−ε1/ε2_at_633_nm": 0.62, "colour_CIELAB": {"L*": 84, "a*": 1, "b*": 4, "C*": 4}, "sunlight_absorbed_by_an_opaque_piece_percent": 27, "daylight_through_a_10_nm_film_percent": 25, "absorption_of_a_small_sphere_in_water_um2_per_um3": {"400 to 700 nm": 17, "700 to 1350 nm": 2.7}, "mean_interband_ε2_from_800_to_2500_nm": 64}, "ground_state": {"method": "r²SCAN", "program": "dft", "energy_above_hull_meV_per_atom": 151, "magnetic_order": "none"}, "notes_on_the_results": {"notes": ["With the transitions between bands, the lowest plasmon lies at 14.80 eV, where the mean ε₁ rises through zero and ε₂, with the free electrons' part, is 1.1.", "Up to 8 eV, the mean ε₂ of the transitions between bands has a local peak of 101 at 0.8 eV. It is already over 1 at 0.3 eV, the lowest energy that is looked at, so no onset is given. A clear window, in which it stays under 1 just above the plasmon, is looked for only where the plasmon lies under 5 eV.", "The absorption of a small sphere of it in water has no strong, clear peak between 0.5 and 5 eV, but rises to 87 μm² per μm³ by 5 eV. The sphere's plasmon needs ε₁ near −3.5 and a small ε₂."]}, "run_times": {"this_property": ["r²SCAN single point with independent-particle optics (6 atoms, 9×9×9 k-mesh, 84 bands, k·p interpolation between the k-points): 48 s on 4 vCPUs (Intel Xeon)."]}}